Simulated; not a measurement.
{"step": "HfCp2* → Hf(cyclo[CCHCHCHCH])(Cp)* + H*", "abbreviations": {"Cp": "cyclopentadienyl, C5H5"}, "face": "HfSi(210)", "about": "Part of a network of reactions for the thermal atomic layer deposition of HfSi on itself. The slab was cut from the crystal at rev-vdW-DF2's lattice (a = 6.878, b = 3.778, c = 5.234 Å), and is 6.0 Å thick, with its lowest 42% of atoms held and Si outermost. In rev-vdW-DF2 it had the lowest surface energy of 39 endings of 9 low-index faces that aren't polar, each in its smallest cell, at chemical potentials midway between those of the film's equilibria with its two neighbouring solids. In rev-vdW-DF2's tests of this slab with Cl, CO and an adatom, a finer k-mesh than the energies' moved an energy of adsorption by up to 0.004 eV (0.2%), a wider cell (where the site was the same) by 0.009 eV (0.5%), and more held layers by 0.07 eV (4.1%), where the percentages are of those energies' mean size.", "method": "Plane-wave PAW DFT in our DFT code. rev-vdW-DF2 made the structures and vibrations, from starts that learned potentials proposed, and r²SCAN+rVV10, optB88-vdW and RPBE are single points on those structures. optB88-vdW is close kin to rev-vdW-DF2, so their agreement shows little, and RPBE has no dispersion, so it binds large fragments too weakly. A star marks what is adsorbed. Each fragment is alone in its cell on a clean face, where a film that grows is crowded and rough. Energies are electronic, with no zero-point energy unless they say so. The slab is Hf48Si48, with its lowest 40 atoms held, in a cell of 2.14 nm² by 25 Å, with a dipole correction. Its k-mesh is 2×2 shifted for structures and 2×2 shifted for energies, which are extrapolated from a Gaussian smearing of 0.2 eV. Each energy had a search for lower electronic states. rev-vdW-DF2's also tested for a magnet, and the other methods have spin only where it found one. Wavenumbers are with the slab held still, so by the reduced mass the stretch of a bond to one of its atoms is too low, by up to about half where that atom is much the lighter. Reactants and products are each at their lowest found, and apart, from runs that aren't among those timed here. Atoms count as bonded within 1.22 times the sum of their covalent radii plus 0.1 Å, and hollows of different stacking aren't told apart.", "search": "The learned potential PET-MAD began 18 scans and 40 guesses with the bonds half made, and refined the lowest, which it also tried at 24 other places. Another learned potential climbed from 32 copies of the lowest tops. DFT tried 4 of the lowest paths, and a lower one may exist. Moves between sites and conformers are taken to be faster than the step. One calculator jumped between all these structures, which is the likely cause of any warning on its trajectory's energy.", "known_errors": ["Against 15 barriers of small molecules on Ru, Rh, Ir and NiAl, derived from measurements (three are those of functionals that match molecular beams, one of them RPBE), the mean absolute error was 0.41 eV (46% of the mean size) in rev-vdW-DF2, 0.50 (55%) in r²SCAN+rVV10, 0.35 (39%) in optB88-vdW and 0.16 (18%) in RPBE. On average rev-vdW-DF2 put the 7 from the gas 0.56 eV (77%) too low, the 5 splittings on the surface 0.29 eV (31%) too low and the 3 recombinations 0.28 eV (22%) too high. In rev-vdW-DF2, 29 differences between them of over 0.2 eV (0.87 on average) were 58% off, and 86% had the right sign. So rev-vdW-DF2 missed our pass mark (0.2 eV and 25%, with differences under 50% off and 85% right in sign). RPBE met it. Trends between faces are barely tested. No measured case had a halogen, a precursor or a large ligand, or was on Mo or a silicide.", "In all 26 whole reactions that were checked against tabulated enthalpies (of metal halides, carbonyls and RuO₄), all four methods put the way from the gaseous precursor to the film too far uphill, by a mean 1.6 to 1.9 eV a molecule (47% to 57% of the mean size). Their spread doesn't show this error, and how it's shared among the steps is unknown.", "A random 162 steps were searched again on PET-MAD alone, about three times as hard and from another seed. In rev-vdW-DF2 its top was over 0.1 eV lower (about 14% of a typical barrier) in 24, and that much higher in 11. Only 10 of the lower ones were converged saddles that lead to the products, and those were at most 0.5 eV lower.", "As a test of the program alone, VASP made r²SCAN+rVV10 single points on the same structures for 1099 steps of smaller fragments without spin. Its barriers differed from our DFT code's by a mean 0.004 eV (0.6% of their mean size), and by at most 0.03."], "outcome": "The top is a saddle that was converged on DFT's forces, with a negative curvature along its mode. DFT relaxations from its two sides gave the structures before and after it. Those could stop at 0.05 eV/Å, so either may be a shelf and no true minimum.", "top_above_the_reactants_eV": {"rev-vdW-DF2": 0.44, "r²SCAN+rVV10": 0.45, "optB88-vdW": 0.48, "RPBE": 0.48, "range": "0.04 eV, 9% of their mean size (0.04 eV without RPBE)"}, "reaction_energy_eV": {"rev-vdW-DF2": -0.56, "r²SCAN+rVV10": -0.6, "optB88-vdW": -0.46, "RPBE": -0.21, "range": "0.39 eV, 85% of their mean size (0.14 eV without RPBE)", "signs": "agree"}, "rates": {"about": "By transition-state theory, at kT/h over the highest in free energy of the top and the two sides, with no tunnelling, diffusion or count of equivalent paths. Where two fragments meet, a constant is per site, and is to be multiplied by both coverages. The adsorbate's atoms vibrate harmonically on a rigid slab, with imaginary modes and those under 50 cm⁻¹ raised to that, which understates the entropy of what is loosely bound.", "°C": [200, 300, 400], "forward": {"rev-vdW-DF2_zero_point_change_to_the_top_eV": -0.15, "rev-vdW-DF2_prefactor_over_the_top_at_300_°C_per_s": "4.2e+12", "log10_rate_constant_per_s": {"rev-vdW-DF2": [9.5, 10.1, 10.5], "r²SCAN+rVV10": [9.4, 10.0, 10.4], "optB88-vdW": [9.0, 9.7, 10.2], "RPBE": [9.1, 9.7, 10.2], "range": [0.5, 0.4, 0.3], "range_without_RPBE": [0.5, 0.4, 0.3]}}, "backward": {"rev-vdW-DF2_zero_point_change_to_the_top_eV": 0.0, "rev-vdW-DF2_prefactor_over_the_top_at_300_°C_per_s": "1.1e+13", "log10_rate_constant_per_s": {"rev-vdW-DF2": [2.4, 4.3, 5.6], "r²SCAN+rVV10": [1.9, 3.9, 5.2], "optB88-vdW": [3.0, 4.8, 6.1], "RPBE": [5.7, 7.0, 7.9], "range": [3.8, 3.1, 2.7], "range_without_RPBE": [1.1, 0.9, 0.9]}}}, "in_rev-vdW-DF2": {"apart": {"HfCp2*": "Hf to 2 Hf and 2 Si; C to 1 Hf (×2); H to 1 Hf (×2)", "Hf(cyclo[CCHCHCHCH])(Cp)*": "Hf to 3 Hf and 2 Si; C to 1 Hf (×3); H to 1 Hf; C to 2 Hf and 1 Si", "H*": "H to 2 Hf"}, "along_the_path": {"before": {"eV_against_the_top_on_the_structures_mesh": -0.44, "parting_C4–H5_Å": 1.11, "bonded": "Hf to 2 Hf and 2 Si; C to 1 Hf (×2); H to 1 Hf (×2)"}, "top": {"eV_against_the_top_on_the_structures_mesh": 0.0, "parting_C4–H5_Å": 1.47, "bonded": "Hf to 2 Hf and 2 Si; C to 1 Hf (×2); H to 1 Hf and 1 Si; H to 1 Hf"}, "after": {"eV_against_the_top_on_the_structures_mesh": -0.28, "parting_C4–H5_Å": 2.32, "bonded": "Hf to 1 Hf and 2 Si; C to 1 Hf (×2); H to 1 Hf and 1 Si; H to 1 Hf"}}, "at_the_top": {"bonds_to_the_slab_Å": {"Hf1–Si(s)": [2.82, 2.87], "Hf1–Hf(s)": [3.34, 3.77], "C4–Hf(s)": [2.35], "H5–Si(s)": [1.8], "H5–Hf(s)": [2.02], "C16–Hf(s)": [2.56], "H17–Hf(s)": [2.21]}, "own_bonds_Å": {"Hf1–C2": 2.46, "Hf1–C4": 2.45, "C2–C4": 1.44, "Hf1–C6": 2.5, "C4–C6": 1.44, "Hf1–C8": 2.58, "C6–C8": 1.42, "Hf1–C10": 2.52, "C2–C10": 1.41, "C8–C10": 1.42, "Hf1–C12": 2.54, "Hf1–C14": 2.54, "C12–C14": 1.4, "Hf1–C16": 2.51, "C14–C16": 1.44, "Hf1–C18": 2.55, "C16–C18": 1.44, "Hf1–C20": 2.54, "C12–C20": 1.43, "C18–C20": 1.4}, "bader_charge_e": -0.09, "bader_charges_e": {"Hf1": 1.67, "C2": -0.2, "C4": -0.49, "C6": -0.17, "C8": -0.12, "C10": -0.15, "C12": -0.13, "C14": -0.13, "C16": -0.33, "C18": -0.15, "C20": -0.14}, "work_function_eV": {"clean": 4.4, "with_it": 3.69}, "d_band_centre_of_the_bonded_atoms_when_clean_eV": 1.36, "largest_move_of_a_slab_atom_Å": 0.18, "wavenumbers_cm-1": "881i 49 55 70 90 101 109 159 200 213 224 246 268 277 288 333 569 582 588 626 764 770 788 797 799 817 822 823 835 852 857 884 897 918 958 1000 1025 1035 1048 1055 1068 1112 1117 1156 1217 1252 1275 1319 1351 1370 1394 1401 1405 1434 2726 3000 3122 3130 3136 3139 3143 3150 3160", "structure_Å": "Hf1 0.00 0.00 1.99; C2 -2.42 0.28 2.27; H3 -3.18 -0.29 1.72; C4 -1.89 1.56 1.88; H5 -3.06 1.99 1.10; C6 -1.10 2.00 3.01; H7 -0.55 2.94 3.05; C8 -1.18 1.03 4.03; H9 -0.72 1.10 5.02; C10 -1.96 -0.06 3.56; H11 -2.22 -0.96 4.12; C12 0.84 -1.26 4.03; H13 0.13 -1.58 4.79; C14 1.24 -2.01 2.91; H15 0.92 -3.02 2.66; C16 2.18 -1.22 2.17; H17 2.98 -1.67 1.53; C18 2.38 0.01 2.89; H19 3.08 0.79 2.61; C20 1.55 -0.01 4.01; H21 1.48 0.78 4.75; Si(s) -0.32 0.28 -0.85; Hf(s) -1.68 2.50 -0.27; Hf(s) 2.08 -1.07 -0.39; Si(s) -0.55 -2.02 0.10; Si(s) -4.38 1.66 -0.08"}}, "notes": ["Whatever has over nine atoms other than H is in a wider cell than the rest. Each energy is taken against its own cell's clean slab."], "run_times": ["a search for a fragment's poses with the learned potential PET-MAD (117 atoms): 953 s on 16 vCPUs (AMD EPYC).", "a search for a step's saddles with the learned potential PET-MAD (117 atoms): 948 s on 16 vCPUs (AMD EPYC).", "rev-vdW-DF2 search for a saddle and its ends in our DFT code, with the learned potential PET-MAD choosing the steps, 2 runs (117 atoms): 1,482 to 8,888 s each on 16 vCPUs (AMD EPYC, Intel Xeon).", "rev-vdW-DF2 relaxation of a slab in our DFT code (96 atoms): 89 s on 16 vCPUs (AMD EPYC).", "rev-vdW-DF2 single point on a slab in our DFT code, with a search for lower electronic states, 3 runs (96 to 117 atoms): 130 to 815 s each on 16 vCPUs (AMD EPYC, Intel Xeon).", "r²SCAN+rVV10 single point on a slab in our DFT code, with a search for lower electronic states, 2 runs (96 to 117 atoms): 229 to 327 s each on 16 vCPUs (AMD EPYC, Intel Xeon).", "optB88-vdW single point on a slab in our DFT code, with a search for lower electronic states, 2 runs (96 to 117 atoms): 138 to 233 s each on 16 vCPUs (Intel Xeon).", "RPBE single point on a slab in our DFT code, with a search for lower electronic states, 2 runs (96 to 117 atoms): 66 to 75 s each on 16 vCPUs (AMD EPYC).", "searches for saddles and their ends with a learned potential, and not DFT (117 atoms): 21 s on one shared H100.", "a run of our DFT code that needed more memory, 3 runs (117 atoms): 585 to 3,094 s each on 16 vCPUs (AMD EPYC, Intel Xeon).", "rev-vdW-DF2 force constants of an adsorbate by finite differences in our DFT code, 3 runs (117 atoms): 1,337 to 2,114 s each on 32 vCPUs (AMD EPYC).", "rev-vdW-DF2 force constants of an adsorbate by finite differences in our DFT code (117 atoms): 2,868 s on 16 vCPUs (AMD EPYC)."]}